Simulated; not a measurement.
{"formula": "La5Ru3In2", "space_group": "I2_13", "property": "relaxed structure and formation energy", "method": {"name": "r²SCAN", "program": "dft", "known_error": "On alloys and other crystals with few anions or none in our tests, it missed measured formation enthalpies by 0.05 eV per atom and volumes by 1.5% on average. Its competing phases and elements may have used any of our builds. Put on one zero, their energies agreed within 0.13 meV per atom in nine of ten, but about one magnetic run in fifty ended in another state."}, "notes": ["A learned potential took the relaxation's first steps, and DFT finished it. No distortion of lower symmetry was looked for, except any that an order of spins or orbitals brings, so the crystal may be unstable against one.", "The hull is built from a list of measured and predicted phases of these elements, in the same method. Most of those were relaxed by a learned potential and then loosely by DFT, which in a few left the potential's cell as it was.", "In our tests the cohesive energies of 22 transition metals missed by 0.4 eV per atom on average, and a compound carries its elements' errors in proportion.", "The states at the Fermi level are averaged over about 0.1 eV.", "A label such as La1 counts that element's sites, in the structure's order.", "The formation energy is relative to double hcp La, hcp Ru and tetragonal In.", "Our list of phases has no other structure of this formula, so none was compared."], "values": {"formation_energy_eV_per_atom": -0.464, "energy_above_hull_meV_per_atom": 0, "cohesive_energy_eV_per_atom": 4.8, "band_gap_eV": 0.0, "states_at_fermi_level_per_eV_per_atom": 0.77, "unenhanced_sommerfeld_coefficient_mJ_per_K2_per_mol_of_atoms": 1.82, "density_g_per_cm3": 7.84, "volume_Å3_per_atom": 25.99, "magnetic_order": "none", "dimensions_of_bonding": 3, "is_polar": false, "nearest_neighbours_Å": {"Ru–In": 2.79, "La–Ru": 2.86}, "neighbours": {"La1": "3 Ru at 2.86 Å, 1 In at 3.37 Å and 9 La (3 at 3.65, 3 at 3.72 and 3 at 3.87 Å)", "La2": "4 Ru (2 at 2.94 and 2 at 3.38 Å, the nearest two 155° apart), 4 In (2 at 3.34 and 2 at 3.47 Å) and 4 La (2 at 3.72 and 2 at 3.87 Å)", "Ru": "2 In at 2.79 Å and 6 La (2 at 2.86, 2 at 2.94 and 2 at 3.38 Å)", "In": "3 Ru at 2.79 Å and 7 La (3 at 3.34, 1 at 3.37 and 3 at 3.47 Å)"}, "lowest_mixture_of_other_formulas": [{"formula": "La3RuIn", "space_group": "P6_3/mmc", "share_of_atoms": 0.667, "formation_energy_eV_per_atom": -0.502, "structure_is_from": "OQMD"}, {"formula": "La3Ru2In2", "space_group": "Pnma", "share_of_atoms": 0.233, "formation_energy_eV_per_atom": -0.496, "structure_is_by_analogy": true}, {"formula": "Ru", "share_of_atoms": 0.1}], "energy_above_that_mixture_meV_per_atom": -14}, "structure": {"cell": {"a": 10.131}, "sites": [["La", "8a", 0.1006, 0.1006, 0.1006], ["La", "12b", 0.4372, 0, 0.25], ["Ru", "12b", 0.8839, 0, 0.25], ["In", "8a", 0.293, 0.293, 0.293]], "relaxed_in": "r²SCAN", "before_relaxation": {"source": "a guess, made by putting other elements into another crystal's structure, and relaxing or resizing it with learned potentials", "space_group": "I2_13", "cell": {"a": 10.114}, "sites": [["La", "8a", 0.0986, 0.0986, 0.0986], ["La", "12b", 0.441, 0, 0.25], ["Ru", "12b", 0.8847, 0, 0.25], ["In", "8a", 0.2897, 0.2897, 0.2897]]}}, "notes_on_the_results": {"notes": ["The relaxed crystal is itself among the listed phases, one built by analogy with a form of La₅Ru₃Al₂.", "No lower state came from starting with parallel or opposed spins."]}, "run_times": {"relaxation_and_ground_state": ["The learned potential PET-MAD, first guess at the structure, which DFT may not use (20 atoms): 13 s on 4 vCPUs (AMD EPYC).", "r²SCAN single point, 5 runs (20 atoms): from 22 s (4×4×4 k-mesh, light settings) to 64 s (4×4×4 k-mesh, spin-polarised, light settings) on 4 vCPUs (AMD EPYC), summing to 4.1 min.", "r²SCAN single point, 6 runs: from 22 s (20 atoms, 4×4×4 k-mesh, spin-polarised, light settings) to 2.5 min (40 atoms, 32 k-points, spin-polarised, light settings) on 16 vCPUs (AMD EPYC), summing to 5.2 min.", "r²SCAN relaxation (20 atoms, 5×5×5 k-mesh, 5 steps): 22 s on 16 vCPUs (AMD EPYC).", "r²SCAN single point with band energies (20 atoms, 5×5×5 k-mesh, bands at 35 k-points): 33 s on 16 vCPUs (AMD EPYC).", "Together these used 1.9 vCPU-hours."]}}